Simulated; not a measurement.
{"formula": "FrHF2", "space_group": "I4/mcm", "property": "electric field gradients and quadrupole couplings", "method": {"name": "r²SCAN", "program": "dft", "known_error": "In our tests on 74 crystals, 83 quadrupole couplings of various elements lay typically 10% from the measured ones, and within 25% four times in five, though small ones can be far off."}, "notes": ["The gradients are for atoms at rest. Vzz is the tensor's principal value of largest size. A coupling is the size of eQVzz/h, for the isotope's tabulated quadrupole moment Q (Stone, IAEA, INDC(NDS)-0833, 2021).", "We haven't compared a gradient at Fr with measurement, so the known error doesn't cover it.", "Our tests had no ²H.", "The values leave out spin–orbit coupling.", "The remaining notes are on the crystal's structure and ground state.", "Nearly all the compounds of Fr from which the hull is built are copies of like elements' compounds, so a missing competing phase is likelier than usual.", "The gap of a halide in r²SCAN is typically 25 to 35% too narrow, by our tests.", "With spin–orbit coupling a gap in r²SCAN is usually too narrow, so it needn't be nearer the real one than the gap without."], "structure": {"cell": {"a": 6.231, "c": 8.069}, "sites": [["Fr", "4a", 0, 0, 0.25], ["H", "4d", 0, 0.5, 0], ["F", "8h", 0.1292, 0.6292, 0]], "relaxed_in": "r²SCAN", "starting_structure": "a guess, made by putting other elements into another crystal's structure, with its cell estimated from like compounds, by learned potentials and a fit to DFT's volumes"}, "values": {"sites": {"Fr": {"Vzz_1e21_V_per_m2": -9.39, "asymmetry": 0.0}, "H": {"Vzz_1e21_V_per_m2": 0.77, "asymmetry": 0.03, "Vzz_axis": "at right angles to c (towards a neighbouring F)", "isotope": "2H", "quadrupole_coupling_size_MHz": 0.053, "highest_NQR_line_MHz": 0.04}, "F": {"Vzz_1e21_V_per_m2": 10.1, "asymmetry": 0.05}}}, "ground_state": {"method": "r²SCAN", "program": "dft", "energy_above_hull_meV_per_atom": 0, "magnetic_order": "none"}, "notes_on_the_results": {"notes": ["Among the atoms of H, Vzz lies along 2 different directions."]}, "run_times": {"this_property": ["r²SCAN single point with electric field gradients (8 atoms, 7×7×7 k-mesh): 13 s on 4 vCPUs (Intel Xeon)."]}}